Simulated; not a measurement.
{"fragment": "AlI", "formula": "AlI", "face": "Al₃Ta(110)", "about": "Part of a network of reactions for the thermal atomic layer deposition of Al3Ta on itself. The slab was cut from the crystal at rev-vdW-DF2's lattice (a = 3.846, c = 8.550 Å), and is 8.1 Å thick, with its lowest 57% of atoms held and Al outermost. In rev-vdW-DF2 it had the lowest surface energy of 23 endings of 9 low-index faces that aren't polar, each in its smallest cell, at chemical potentials midway between those of the film's equilibria with its two neighbouring solids. In rev-vdW-DF2's tests of this slab with Cl, CO and an adatom, a finer k-mesh than the energies' moved an energy of adsorption by up to 0.01 eV (0.7%), a wider cell (where the site was the same) by 0.01 eV (0.6%), and more held layers by 0.04 eV (2.3%), where the percentages are of those energies' mean size.", "method": "Plane-wave PAW DFT. rev-vdW-DF2 made the structures and vibrations, from starts that learned potentials proposed, and r²SCAN+rVV10, optB88-vdW and RPBE are single points on those structures. optB88-vdW is close kin to rev-vdW-DF2, so their agreement shows little, and RPBE has no dispersion, so it binds large fragments too weakly. A star marks what is adsorbed. Each fragment is alone in its cell on a clean face, where a film that grows is crowded and rough. Energies are electronic, with no zero-point energy unless they say so. The slab is Al66Ta18, with its lowest 48 atoms held, in a cell of 1.40 nm² by 25 Å, with a dipole correction. Its k-mesh is 2×2 shifted for structures and 3×3 for energies, which are extrapolated from a Gaussian smearing of 0.2 eV. Each energy had a search for lower electronic states. rev-vdW-DF2's also tested for a magnet, and the other methods have spin only where it found one. Free molecules and solids were relaxed in rev-vdW-DF2 too, in cells and meshes of their own, and each method has one cutoff for them and the slab. Atoms count as bonded within 1.22 times the sum of their covalent radii plus 0.1 Å, and hollows of different stacking aren't told apart. Wavenumbers are with the slab held still, so by the reduced mass the stretch of a bond to one of its atoms is too low, by up to about half where that atom is much the lighter.", "search": "The learned potential PET-MAD relaxed 40 starts, which were made by docking it at random sites. It then tried 16 changes to the lowest. Another learned potential relaxed 48 more starts. DFT relaxed 5 of the proposed structures.", "known_errors": ["Against 9 binding energies of H, O and small molecules on Ru, Rh and Ir, derived from measurements, the mean absolute error was 0.33 eV (29% of the mean size) in rev-vdW-DF2, 0.49 (43%) in r²SCAN+rVV10, 0.33 (29%) in optB88-vdW and 0.29 (25%) in RPBE. In rev-vdW-DF2, all of them were too strong. RPBE's error is mostly that of NH₃ and two alkanes, which it binds too weakly or not at all. In rev-vdW-DF2, 7 differences between them of over 0.2 eV (0.61 on average) were 25% off, and 100% had the right sign. So rev-vdW-DF2 missed our pass mark (0.2 eV and 25%, with differences under 50% off and 85% right in sign). Trends between faces are barely tested. No measured case had a halogen, a precursor or a large ligand, or was on Mo or a compound.", "In all 26 whole reactions that were checked against tabulated enthalpies (of metal halides, carbonyls and RuO₄), all four methods put the way from the gaseous precursor to the film too far uphill, by a mean 1.6 to 1.9 eV a molecule (47% to 57% of the mean size). Their spread doesn't show this error, and how it's shared among the steps is unknown.", "A random 75 early fragments were searched again, about three times as hard and from another seed. In rev-vdW-DF2 that found a state over 0.1 eV lower (3% of a mean formation energy) in 6 of them, by at most 0.8 eV. The larger ones among them had had about 50 to 65 starts on PET-MAD, where later ones have 112."], "first_starts_that_became_something_else_on_PET-MAD": {"Al* + I*": 2}, "adsorption_energy_eV": {"reaction": "AlI(g) → AlI*", "rev-vdW-DF2": -1.7, "r²SCAN+rVV10": -2.0, "optB88-vdW": -1.63, "RPBE": -1.23, "range": "0.77 eV, 47% of their mean size (0.37 eV without RPBE)", "signs": "agree"}, "formation_energy_eV": {"reaction": "Al(solid) + HI(g) → AlI* + 0.5 H2(g)", "rev-vdW-DF2": -1.2, "r²SCAN+rVV10": -1.15, "optB88-vdW": -1.31, "RPBE": -0.83, "range": "0.48 eV, 43% of their mean size (0.16 eV without RPBE)", "signs": "agree"}, "desorption": {"about": "Whole, by detailed balance with an ideal gas, assuming that every collision sticks with no barrier, on 15 sites a nm². It may react sooner. The adsorbate's atoms vibrate harmonically on a rigid slab, with imaginary modes and those under 50 cm⁻¹ raised to that, which understates the entropy of what is loosely bound.", "°C": [200, 300, 400], "rev-vdW-DF2_zero_point_change_on_adsorbing_eV": 0.04, "free_energy_of_adsorption_at_10_Pa_eV": {"rev-vdW-DF2": [-0.45, -0.2, 0.05], "r²SCAN+rVV10": [-0.75, -0.51, -0.26], "optB88-vdW": [-0.38, -0.13, 0.12], "RPBE": [0.02, 0.27, 0.51]}, "log10_rate_constant_per_s": {"rev-vdW-DF2": [-1.0, 2.0, 4.1], "r²SCAN+rVV10": [-4.2, -0.7, 1.8], "optB88-vdW": [-0.2, 2.6, 4.6], "RPBE": [4.0, 6.1, 7.6], "range": [8.2, 6.8, 5.8], "range_without_RPBE": [4.0, 3.3, 2.8]}}, "in_rev-vdW-DF2": {"bonded": "Al to 4 Al and 1 Ta; I to 1 Al", "bonds_to_the_slab_Å": {"Al1–Al(s)": [2.48, 2.84, 2.92, 2.93], "Al1–Ta(s)": [2.63], "I2–Al(s)": [3.11]}, "own_bonds_Å": {"Al1–I2": 2.62}, "bader_charge_e": "not given, as its basins were doubtful", "work_function_eV": {"clean": 4.01, "with_it": 4.18}, "d_band_centre_of_the_bonded_atoms_when_clean_eV": 0.47, "largest_move_of_a_slab_atom_Å": 0.86, "wavenumbers_cm-1": "24 31 90 152 258 349", "structure_Å": "Al1 0.00 0.00 1.12; I2 0.51 -1.74 3.01; Ta(s) -0.82 -0.56 -1.31; Al(s) 1.91 -0.42 -1.05; Al(s) 0.58 -2.66 0.03; Al(s) -2.02 1.66 0.00; Al(s) 0.76 2.30 0.55"}, "doubts": ["Some of these results are doubtful; see the notes after them."], "notes_on_the_results": {"doubts": ["It moves an atom of the slab by 0.86 Å, so it doesn't simply lie on the face as that was cut.", "In DFT 1 of its 5 starts didn't stay whole, and the lowest of those became Al* + I*, so this minimum may be a high and short-lived one, whose energy is no guide to how strongly the face binds it."]}, "run_times": ["a search for a fragment's poses with the learned potential PET-MAD (86 atoms): 108 s on 16 vCPUs (AMD EPYC).", "relaxations with a learned potential, and not DFT (86 atoms): 6 s on one shared H100.", "rev-vdW-DF2 relaxation of a slab, 6 runs (84 to 86 atoms): 35 to 412 s each on 16 vCPUs (AMD EPYC, Intel Xeon).", "rev-vdW-DF2 single point on a slab, with a search for lower electronic states, 3 runs (84 to 86 atoms): 18 to 240 s each on 16 vCPUs (AMD EPYC).", "r²SCAN+rVV10 single point on a slab, with a search for lower electronic states, 2 runs (84 to 86 atoms): 126 to 142 s each on 16 vCPUs (AMD EPYC).", "optB88-vdW single point on a slab, with a search for lower electronic states, 2 runs (84 to 86 atoms): 29 to 54 s each on 16 vCPUs (AMD EPYC, Intel Xeon).", "RPBE single point on a slab, with a search for lower electronic states, 2 runs (84 to 86 atoms): 28 to 75 s each on 16 vCPUs (AMD EPYC, Intel Xeon).", "rev-vdW-DF2 force constants of an adsorbate by finite differences in the DFT code (86 atoms): 167 s on 16 vCPUs (AMD EPYC)."]}